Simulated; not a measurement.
{"formula": "SrMg", "space_group": "Pm-3m", "property": "orbital make-up of the electronic states", "method": {"name": "r²SCAN, with Löwdin's projections of the states", "program": "our DFT code", "known_error": "In our tests on 61 crystals, our DFT code and VASP agreed within 0.05 eV on a centre and 1 point on a share nine times in ten, but another choice of orbitals often changes a share by 10 to 60% of itself, and typically moves a centre by 0.1 eV, or by 0.3 for an early metal's d and 0.7 for a metal's p."}, "notes": ["Our DFT code projects the states on free atoms' orbitals, made orthogonal by Löwdin's method, and our own script averages over energy, so counts and shares are approximate.", "Densities of states are of both spins, and are converged to about 5%, except beside narrow peaks and in dips. Those at the Fermi level are averaged over about 0.1 eV, so beside a steep edge they take in its tail.", "The empty d shell of Sr is projected on for the shares, and not for the counts.", "The d shell of Sr is wide enough to take in part of the neighbours' states, so its weight at the Fermi level can be too high."], "caution": "Some of these results are doubtful; see the notes after them.", "values": {"states_at_the_fermi_level_per_eV_per_atom": 0.89, "mean_states_per_eV_per_atom_in_ranges_from_the_fermi_level": {"−1.5 to 0 eV": 0.63, "−0.3 to 0 eV": 0.82, "0 to 0.3 eV": 0.83, "0 to 1.5 eV": 0.66}, "shares_at_the_fermi_level_percent": {"Sr 4d": 59, "the rest": 41}, "states_at_the_fermi_level_per_eV_per_atom_of_its_element": {"Sr 4d": 1.04}}, "structure": {"cell": {"a": 4.197}, "sites": [["Sr", "1a", 0, 0, 0], ["Mg", "1b", 0.5, 0.5, 0.5]], "relaxed_in": "r²SCAN", "starting_structure": "a calculated one from the Materials Project"}, "ground_state": {"method": "r²SCAN", "program": "our DFT code", "energy_above_hull_meV_per_atom": 37, "magnetic_order": "none"}, "notes_on_the_results": {"notes": ["This analysis names no shell of its elements.", "Within 1.5 eV of the Fermi level the density of states, per eV and atom and averaged over about 0.1 eV, is highest (1.15) at −0.40 eV. It stays above half of that from −0.72 to +1.23 eV. Within 1.5 eV of the Fermi level it is lowest (0.31) at the lower end of that range.", "The rest of the states lies in shells that aren't named, such as most elements' outer s, or in no orbital, as between the atoms. At the Fermi level it is so large that the named shells are a poor description. Most metals' empty p shells aren't projected on, so their neighbours' counts and shares take in part of that weight."]}, "run_times": {"this_property": ["Our DFT code, r²SCAN single point with density of states (2 atoms, 9×9×9 k-mesh, 16×16×16 k-mesh for the density of states): 4 s on 4 vCPUs (AMD EPYC)."]}}